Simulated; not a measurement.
{"formula": "Y3ScO6", "space_group": "R-3", "property": "point defect", "of": {"defect": "Mg on Y's site"}, "method": {"name": "HSE06 supercell at one k-point, with the atoms relaxed from where r²SCAN left them after a search in PBEsol, and corrected for its size, with r²SCAN's changes of energy in a larger supercell of 180 atoms", "program": "VASP 6.6.1, with our DFT code for the band gap and the permittivities, and pydefect 0.10.1 for the correction", "known_error": "Only two deep acceptors' levels were checked, which were 0.06 and 0.13 eV deeper than measured; it binds localised holes less deeply than our study in r²SCAN, by up to 2 eV in the widest gaps; those tests had no larger supercell and no relaxation in the hybrid."}, "notes": ["Charges from +3 to −1 were calculated, in a supercell of 80 atoms whose images lie 11.0 Å apart. There, at one mean-value k-point, away from Γ, VASP relaxed 38 defect structures with PBEsol, and then, with r²SCAN, the best at each charge that the defect held. A relaxation stops, often at its first step in the second functional, once it is predicted to gain under 4 meV more in the first or 8 meV in the second, and that gain is counted. One that runs out of steps may have up to 50 meV left. The size correction (after Kumagai and Oba) uses a static permittivity of 12.2 to 13.6 by axis.", "This Mg has no valence electron left to give once the defect's charge is −1, so at +1 the further holes are on the host's atoms, some of which may have formed a new bond. Only the nearest neighbours are listed, so longer bonds may be left out.", "The remaining notes are on the crystal's structure and ground state.", "The gap in r²SCAN is typically 20 to 30% too narrow, by our tests."], "caution": "Some of these results are doubtful; see the notes after them.", "values": {"host_band_gap_eV": 6.19, "stable_charges": [1, -1], "further_charges_may_be_stable": true, "transition_levels": [{"charges": "+1/-1", "above_valence_band_eV": 1.14, "below_conduction_band_eV": 5.04}]}, "structure": {"cell": {"a": 9.444, "c": 10.956}, "sites": [["Y", "18f", 0.0412, 0.267, 0.2058], ["Sc", "3a", 0, 0, 0], ["Sc", "3b", 0, 0, 0.5], ["O", "18f", 0.0278, 0.1856, 0.8797], ["O", "18f", 0.0274, 0.2092, 0.4033]], "relaxed_in": "r²SCAN", "starting_structure": "a calculated one from the Materials Cloud three-dimensional crystals database, as copied in the data set Massive Atomic Diversity"}, "ground_state": {"method": "r²SCAN", "program": "our DFT code", "energy_above_hull_meV_per_atom": 0, "magnetic_order": "none"}, "notes_on_the_results": {"notes": ["VASP then relaxed the perfect cell and six of the defect's structures in HSE06, on the same lattice. The perfect cell's atoms moved by up to 0.01 Å, which gained 0.01 eV, and the defect's structures were given the same moves beforehand. The valence-band top is the perfect cell's highest level, moved by r²SCAN's step from its k-point to the true top. The gap of 6.19 eV is HSE06's by our DFT code on r²SCAN's structure, less the 0.03 eV by which relaxing narrowed it at the cell's k-point.", "A charge of +2 isn't counted, since in r²SCAN the last carrier at +2 lies on the host, and is repelled by the defect.", "With r²SCAN, VASP also relaxed the states that are stable or nearly so in a larger supercell, of 180 atoms whose images lie 14.5 Å apart, and corrected them likewise. That changed their energies by +0.03 eV at +2, +0.02 eV at +1, 0.00 eV at 0 and 0.00 eV at −1. HSE06 wasn't run in that cell, and its energies at those charges are given the same changes.", "As the Fermi level rises through the gap, the defect's charge seems to go from +2 to +1, then −1. (+2/+1) isn't settled, and came out 0.65 eV above the valence-band top and 5.53 eV below the conduction-band bottom. (+1/−1) lies 1.14 eV above the valence-band top and 5.04 eV below the conduction-band bottom. It takes more than one electron at once (negative U), and there the charge 0 lies 0.21 eV higher.", "Counting from the valence-band top, the study from r²SCAN's energies, in HSE06's gap of 6.22 eV on r²SCAN's structure, has (+2/+1) at 0.70 eV; (+1/0) unsettled at 0.73 eV; (0/−1) at 1.26 eV. That study's energy at a charge of 0 isn't plain r²SCAN's, whose self-interaction tends to spread a carrier. The trapped hole's energy is taken from its orbital, as calculated in the same structure without that carrier. Not all of that study's levels are settled.", "At a charge of −1, it has 6 O at 2.12 to 2.41 Å, where Y had 6 O at 2.22 to 2.34 Å. At a charge of +1, it has 5 O at 1.97 to 2.25 Å, where Y had 6 O at 2.22 to 2.34 Å (of which 1 O is now 2.66 Å away), and lies 0.5 Å off the site, and one O atom has moved 1.4 Å off its site. At a charge of +2, with one unpaired electron and 92% of the atoms' spin on two O, it has 5 O at 2.02 to 2.19 Å, where Y had 6 O at 2.22 to 2.34 Å (of which 1 O is now 2.82 Å away), and lies 0.6 Å off the site, and one O atom has moved 1.5 Å off its site.", "At a charge of +3 it can rearrange, but the best such structure that was found misses being stable by 0.28 eV where it comes nearest: it has 6 O at 1.99 to 2.29 Å, where Y had 6 O at 2.22 to 2.34 Å, and lies 0.6 Å off the site, and one O atom has moved 1.8 Å off its site.", "The defect's own relaxation in HSE06 gained 1.10 eV at +3, 0.22 eV at +2, 0.02 eV at +1, 0.18 eV at 0 and 0.01 eV at −1. With self-interaction taken out, the study in r²SCAN traps a hole 1.26 eV from the valence-band top, at a charge of 0. Methods can differ by half an eV or more on such a carrier, even on one structure.", "The following capture's numbers are only for information, and aren't settled, since one of its two states isn't counted as stable. At a charge of 0 the defect can capture an electron from the conduction-band bottom, which frees 5.26 eV. The atoms then move, by 2.8 amu^½ Å in mass-weighted distance, and give 1.20 eV to phonons, so the emission peaks at 4.06 eV. Of that relaxation, 0.33 eV is the correction for the cell's size, mostly for the ions' polarisation beyond it. The motion and its forces are only those within the cell. By the forces that set off that motion, the phonons' mean energy is 51 meV, and so the Huang–Rhys factor is 23. That makes the band 0.58 eV wide at half its height in the cold, and 0.67 eV at 300 K. The two states' parabolas cross 3.4 eV up, which is the classical barrier to capture without light. Any error in HSE06's gap passes into these energies. This capture is at the level (0/−1), 0.93 eV above the valence-band top and 5.26 eV below the conduction-band bottom. That isn't among the levels above, since the state at a charge of 0 misses being stable by 0.21 eV where it comes nearest. In that state, with one unpaired electron and 72% of the atoms' spin on one O, it has 5 O at 2.08 to 2.46 Å, where Y had 6 O at 2.22 to 2.34 Å (of which 1 O is now 2.76 Å away), and lies 0.3 Å off the site.", "HSE06 often makes so wide a gap too narrow, by a few tenths of an eV or, in the widest, by over 2 eV, so levels may lie further from one edge or both than is given, and one just inside the true gap may be missed."]}, "run_times": {"this_property": ["Our DFT code, r²SCAN single point (20 atoms, 54 k-points): 10 s on 4 vCPUs (Intel Xeon 6975P-C).", "Our DFT code, HSE06 single point with band energies (20 atoms, 3×3×3 k-mesh, bands at 6 k-points): 87 s on 16 vCPUs (AMD EPYC).", "Our DFT code, r²SCAN single point with band energies (20 atoms, 81 k-points, bands at 4 k-points): 8 s on 4 vCPUs (AMD EPYC 9R45).", "Our DFT code, r²SCAN DFPT Γ-point phonons, permittivity and Born charges with their ground state (20 atoms, 54 k-points, further k-points of its own for the field's response): 1.7 min on 16 vCPUs (Intel Xeon).", "pydefect, finite-size charge corrections, 58 runs: 2 to 5 s each on 4 vCPUs, summing to 2.6 min.", "Its runs, timed or not, include those on the perfect crystal, and the semilocal search for the defect's structures."]}}